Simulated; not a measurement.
{"formula": "Mg14NiCoO16", "space_group": "Pmmm", "property": "orbital make-up of the electronic states", "method": {"name": "r²SCAN+U (U = 2.4 eV on Ni and 2.3 eV on Co), with Löwdin's projections of the states", "program": "our DFT code", "known_error": "In our tests on eleven compounds of Cr to Ni, VASP's U, which acts on other orbitals than our DFT code's, gave the d states 1 to 9 points more of the valence edge, in one made the lowest empty state another band's, and moved the d states' centre up by up to 0.4 eV and the anion's p down by up to 0.6 in the five where those were compared, while another choice of orbitals often changes a share by 10 to 60% of itself."}, "notes": ["Our DFT code projects the states on free atoms' orbitals, made orthogonal by Löwdin's method, and our own script averages over energy, so counts and shares are approximate.", "A shell's centre is the mean energy of the middle 80% of its filled states, over all its element's atoms, and its marks are the means around their 10% and 90% points. Its count includes its share of the bonds, so a formally empty shell has one too.", "What a shell has below the lowest energy that is counted, as in the 2s bands of N, O and F, is left out, so its count can be short.", "Energies are from the valence-band top, and states are counted down to −12 eV. A shell may have gaps between its marks, so its centre is a mean and needn't be a level. Weight in a distant band can pull a mark far out, and the centre too.", "The U lowers the filled states of the shell that it acts on and raises the empty ones, so these figures depend on its size.", "The shares of the highest filled and the lowest empty state are means over any states that are degenerate with them. Those within 0.3 eV can differ, since a flatter band nearby can outweigh that state.", "The rest of the states lies in shells that aren't named, such as most elements' outer s, or in no orbital, as between the atoms. Most metals' empty p shells aren't projected on, so their neighbours' counts and shares take in part of that weight.", "The remaining notes are on the crystal's structure and ground state.", "In our tests on oxides, the gap in r²SCAN with a U missed measured ones by 0.5 eV on average, and was about as often too wide as too narrow.", "r²SCAN+U can choose the wrong magnetic order, or give one to a crystal that really has none."], "caution": "The crystal's structure or ground state is in some doubt; see the notes after the results.", "structure": {"cell": {"a": 4.206, "b": 8.414, "c": 8.41}, "sites": [["Mg", "1a", 0, 0, 0], ["Mg", "1e", 0, 0.5, 0], ["Mg", "2o", 0.5, 0.2499, 0], ["Mg", "2p", 0.5, 0.249, 0.5], ["Mg", "2s", 0.5, 0, 0.2513], ["Mg", "2t", 0.5, 0.5, 0.2504], ["Mg", "4u", 0, 0.2495, 0.2509], ["Ni", "1c", 0, 0, 0.5], ["Co", "1g", 0, 0.5, 0.5], ["O", "1b", 0.5, 0, 0], ["O", "1d", 0.5, 0, 0.5], ["O", "1f", 0.5, 0.5, 0], ["O", "1h", 0.5, 0.5, 0.5], ["O", "2m", 0, 0.2496, 0], ["O", "2n", 0, 0.2481, 0.5], ["O", "2q", 0, 0, 0.249], ["O", "2r", 0, 0.5, 0.2474], ["O", "4v", 0.5, 0.25, 0.2508]], "relaxed_in": "r²SCAN+U (U = 2.4 eV on Ni and 2.3 eV on Co)", "starting_structure": "a calculated one from the Materials Project"}, "values": {"filled_shells": {"Ni 3d": {"electrons_per_atom": 8.2, "centre_eV": -2.78, "lower_mark_eV": -5.3, "upper_mark_eV": -1.0}, "Co 3d": {"electrons_per_atom": 7.2, "centre_eV": -2.4, "lower_mark_eV": -5.1, "upper_mark_eV": -0.1}, "O 2p": {"electrons_per_atom": 5.5, "centre_eV": -2.78, "lower_mark_eV": -4.9, "upper_mark_eV": -1.3}}, "shares_within_0.3_eV_of_the_valence_band_top_percent": {"Co 3d": 62, "O 2p": 35, "Ni 3d": 1, "the rest": 2}, "shares_within_0.3_eV_of_the_conduction_band_bottom_percent": {"Co 3d": 93, "O 2p": 5, "the rest": 2}, "shares_of_the_highest_filled_state_percent": {"Co 3d": 63, "O 2p": 33, "Ni 3d": 2, "the rest": 2}, "shares_of_the_lowest_empty_state_percent": {"Co 3d": 93, "O 2p": 4, "Ni 3d": 1, "the rest": 2}}, "ground_state": {"method": "r²SCAN+U", "program": "our DFT code", "energy_above_hull_meV_per_atom": 0, "magnetic_order": "antiferromagnetic"}, "notes_on_the_results": {"notes": ["The remaining notes are on the crystal's structure and ground state.", "The electrons with a U may settle in several states, and this is the lowest that a search found in this cell."]}, "run_times": {"this_property": ["Our DFT code, r²SCAN+U single point with density of states (64 atoms, 3×3×3 k-mesh, 7×7×7 k-mesh for the density of states, spin-polarised): 7.8 min on 16 vCPUs (AMD EPYC)."]}}